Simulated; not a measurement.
{"formula": "CrTiTaO6", "space_group": "P-31c", "property": "magnetic ordering temperature, exchange couplings and magnons", "method": {"name": "r²SCAN+U (U = 1 eV on Cr and 1.4 eV on Ti) fit to collinear orders' energies, with a classical Monte Carlo", "program": "The DFT code and UppASD 6.0.2", "known_error": "On oxides and fluorides with a U it was mostly too low, and came within a quarter of the measured ordering temperature for 7 of 9 in our first test but only 1 of 11 in a second, where it gave 0.1 to 2 times the measured one, and it was far too high for a ferromagnetic iodide."}, "notes": ["The couplings are from the energies of collinear orders, with the relaxed crystal held. 11 runs were made, in cells of up to 36 atoms. The k-meshes have 24 to 75 points.", "The magnons are from linear spin-wave theory without anisotropy.", "The Curie–Weiss temperature is much rougher than an ordering temperature, and can have the wrong sign where couplings compete.", "A coupling's neighbours are the number of such pairs that an atom of its first site has, on average.", "With the same couplings, quantum spins S would have mean-field and Curie–Weiss temperatures (S + 1)/S times as large as these classical ones.", "With a U the couplings and magnons may still be too strong. Classical spins order too low, which can hide that in the temperature.", "The values leave out spin–orbit coupling.", "The remaining notes are on the crystal's structure and ground state.", "In our tests on oxides, the gap in r²SCAN with a U missed measured ones by 0.5 eV on average, and was about as often too wide as too narrow.", "r²SCAN+U can choose the wrong magnetic order, or give one to a crystal that really has none."], "values": {"neel_temperature_K": 15, "mean_field_temperature_K": 19, "curie_weiss_temperature_K": -6.0, "model_keeps_the_order": true, "magnon_bandwidth_meV": 3.9, "fastest_magnon_speed_km_per_s": 1.4, "slowest_magnon_speed_km_per_s": 1.1, "mean_spins_with_what_they_induce_μB": {"Cr": 3.0}, "chief_couplings": [{"pair": "Cr–Cr", "distance_Å": 4.32, "neighbours": 2, "spins": "opposed", "J_meV": -1.1}, {"pair": "Cr–Cr", "distance_Å": 5.05, "neighbours": 6, "spins": "parallel", "J_meV": 0.28}, {"pair": "Cr–Cr", "distance_Å": 6.64, "neighbours": 6, "spins": "opposed", "J_meV": -0.18}]}, "structure": {"cell": {"a": 5.049, "c": 8.636}, "sites": [["Cr", "2b", 0, 0, 0], ["Ti", "2c", "1/3", "2/3", 0.25], ["Ta", "2d", "2/3", "1/3", 0.25], ["O", "12i", 0.0028, 0.3386, 0.1291]], "relaxed_in": "r²SCAN+U (U = 1 eV on Cr and 1.4 eV on Ti)", "starting_structure": "a calculated one from the Alexandria database"}, "ground_state": {"method": "r²SCAN+U", "program": "dft", "energy_above_hull_meV_per_atom": 106, "magnetic_order": "antiferromagnetic"}, "notes_on_the_results": {"notes": ["They are fitted to E = −Σ J e·e over pairs of unit vectors, so a positive J favours parallel spins. There are 4 couplings, out to 8.6 Å, which take in those of longer bonds. Of the couplings, 1 is too small to tell from none, and taken as none. The fit has no separate term for one bond within that reach, at 6.64 Å, so its coupling is either missing or taken in by others. The fit misses the energies by 0.00 meV per spin, where those energies span 3.7 meV per spin.", "All of one atom's couplings add up to: Cr +4.98 meV. In such a sum each counts as positive where it favours this order. In the model, parallel spins lie 3.3 meV per spin above this order, with the structure held.", "In the model this order is stable against every small turn, so no spiral, canting or other order lies lower.", "The remaining notes are on the crystal's structure and ground state.", "Another structure of this formula, one from the Materials Project in space group P4_2nm, lies 106 meV per atom below the crystal."]}, "run_times": {"this_property": ["r²SCAN+U single point, 2 runs (18 atoms, 75 k-points, spin-polarised): 12 to 17 s each on 4 vCPUs (AMD EPYC).", "r²SCAN+U single point, 9 runs (36 atoms, spin-polarised): from 8 s (48 k-points) to 16 s (24 k-points) on 16 vCPUs (AMD EPYC), summing to 1.8 min.", "UppASD, classical Heisenberg Monte Carlo temperature scan with the model's ground state and spin waves (2 spins and 14 couplings per cell, supercells of some thousands of spins): 17 s on 16 vCPUs (Intel Xeon).", "Together these used 35 vCPU-minutes."]}}